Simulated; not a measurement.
{"formula": "V2O5", "space_group": "Pnma", "property": "point defect", "of": {"defect": "N on O's site", "site": ["O", "4c", 0.0711, 0.25, 0.5372]}, "method": {"name": "HSE06 supercell at one k-point, with the atoms held where r²SCAN+rVV10 left them after a search in PBEsol, and corrected for its size", "program": "VASP 6.6.1, with our DFT code for the band gap and the permittivities, and pydefect 0.10.1 for the correction", "known_error": "Only two deep acceptors' levels were checked, which were 0.06 and 0.13 eV deeper than measured."}, "notes": ["In such a compound of V, HSE06's gap may be too wide as well as too narrow, and the levels' depths err with it.", "The remaining notes are on the crystal's structure and ground state.", "In our tests on thirteen oxides of pentavalent V, the gap in r²SCAN was from 13% narrower than the measured one to 30% wider, and more often wider."], "caution": "Some of these results are doubtful; see the notes after them.", "structure": {"cell": {"a": 9.897, "b": 3.555, "c": 9.849}, "sites": [["V", "4c", 0.0703, 0.25, 0.1064], ["V", "4c", 0.374, 0.25, 0.0168], ["O", "4c", 0.0711, 0.25, 0.5372], ["O", "4c", 0.2441, 0.25, 0.1437], ["O", "4c", 0.2882, 0.25, 0.8826], ["O", "4c", 0.4359, 0.25, 0.544], ["O", "4c", 0.4955, 0.25, 0.2523]], "relaxed_in": "r²SCAN+rVV10", "starting_structure": "a calculated one from the Materials Project"}, "values": {"host_band_gap_eV": 3.56, "stable_charges": [3, 2, 1, -1], "further_charges_may_be_stable": true, "transition_levels": [{"charges": "+3/+2", "above_valence_band_eV": 1.81, "below_conduction_band_eV": 1.75}, {"charges": "+2/+1", "above_valence_band_eV": 2.25, "below_conduction_band_eV": 1.31}, {"charges": "+1/-1", "above_valence_band_eV": 2.54, "below_conduction_band_eV": 1.02}]}, "ground_state": {"method": "r²SCAN+rVV10", "program": "our DFT code", "energy_above_hull_meV_per_atom": 26, "magnetic_order": "none"}, "notes_on_the_results": {"notes": ["Charges from +3 to −1 were calculated, in a supercell of 84 atoms whose images lie 9.8 Å apart. There, at one mean-value k-point, away from Γ, VASP relaxed 16 defect structures with PBEsol, and then, with r²SCAN+rVV10, the best at each charge that the defect held. A relaxation stops, often at its first step in the second functional, once it is predicted to gain under 4 meV more in the first or 8 meV in the second, and that gain is counted. One that runs out of steps may have up to 50 meV left. The size correction (after Kumagai and Oba) uses a static permittivity of 7 to 21 by axis. Of three sites it is on the one that is lowest at a charge of −1, by 0.19 and 0.48 eV in PBEsol. Its other charges were started only there, and on another site its levels may differ. Of the five sites that O has, only three were calculated.", "VASP then ran HSE06 on five of the defect's structures and on the perfect cell, with the atoms held. Those are the states that were stable in r²SCAN or might become so, and the hybrid hasn't tested any other charge. The valence-band top is the perfect cell's highest level, moved by r²SCAN's step from its k-point to the true top, and the gap of 3.6 eV is HSE06's by our DFT code.", "As the Fermi level rises through the gap, the defect's charge goes from +3 to +2, then +1, then −1. (+3/+2) lies 1.81 eV above the valence-band top and 1.75 eV below the conduction-band bottom. (+2/+1) lies 2.25 eV above the valence-band top and 1.31 eV below the conduction-band bottom. (+1/−1) lies 2.54 eV above the valence-band top and 1.02 eV below the conduction-band bottom. It takes more than one electron at once (negative U), and there the charge 0 lies 0.33 eV higher.", "Counting from the valence-band top, the study from r²SCAN+rVV10's energies, in the same gap, has (+3/+2) at 1.70 eV; (+2/+1) at 2.13 eV; (+1/−1) at 2.42 eV.", "At a charge of −1, it has 3 V at 1.84 to 1.95 Å, where O had 3 V at 1.87 to 2.02 Å. At a charge of +1, it has 1 O at 1.36 Å and 3 V at 1.93 to 2.15 Å, where O had 3 V at 1.87 to 2.02 Å, and lies 0.3 Å off the site, and one O atom has moved 1.2 Å towards the defect's site. At a charge of +2, with one unpaired electron and 70% of the atoms' spin on one N and one O, it has 1 O at 1.29 Å and 2 V at 1.96 to 2.00 Å, where O had 3 V at 1.87 to 2.02 Å, and lies 0.5 Å off the site, and one O atom has moved 1.1 Å towards the defect's site. At a charge of +3, it has 1 O at 1.20 Å and 1 V at 2.04 Å, where O had 3 V at 1.87 to 2.02 Å, and lies 1.0 Å off the site, and one O atom has moved 1.2 Å off its site.", "At a charge of +3, HSE06 leaves a force of 2.0 eV/Å, net of any in the perfect cell, on an atom, so that state might gain up to some tenths of an eV by relaxing.", "No charge more positive than +3 was calculated, though it may reach one, so a level may be missing. Only the nearest neighbours are listed, so longer bonds may be left out.", "The remaining notes are on the crystal's structure and ground state.", "The crystal lies 26 meV per atom above another structure of this formula, one from our own calculations in space group P4/n."]}, "run_times": {"this_property": ["Our DFT code, r²SCAN single point (28 atoms, 32 k-points): 16 s on 4 vCPUs (AMD EPYC).", "Our DFT code, r²SCAN single point (28 atoms, 108 k-points): 9 s on 16 vCPUs (AMD EPYC).", "Our DFT code, r²SCAN single point with band energies, 3 runs (28 atoms, 32 k-points): from 8 s (bands at 30 k-points) to 13 s (bands at 67 k-points) on 16 vCPUs (AMD EPYC), summing to 29 s.", "Our DFT code, r²SCAN single point with band energies (28 atoms, 72 k-points, bands at 4 k-points): 19 s on 4 vCPUs (AMD EPYC).", "Our DFT code, HSE06 single point with band energies (28 atoms, 32 k-points, bands at 2 k-points): 3.0 min on 16 vCPUs (AMD EPYC).", "Our DFT code, r²SCAN DFPT Γ-point phonons, permittivity and Born charges with their ground state (28 atoms, 40 k-points, further k-points of its own for the field's response): 83 s on 16 vCPUs (AMD EPYC).", "pydefect, finite-size charge corrections, 21 runs: 2 to 3 s each on 4 vCPUs, summing to 49 s.", "Its runs, timed or not, include those on the perfect crystal, and the semilocal search for the defect's structures."]}}